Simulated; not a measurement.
{"formula": "Co2Ni5Cu2", "space_group": "C2/m", "property": "band gap", "method": {"name": "HSE06, without phonons or spin–orbit coupling", "program": "dft", "known_error": "In our tests HSE06 closed several narrow gaps, of up to 0.3 eV, and an optical one of 0.75 eV. A zero can also be false where the real crystal has a lower symmetry."}, "notes": ["The remaining notes are on the crystal's structure and ground state.", "r²SCAN puts the magnetic metals Cr, Fe and Co too low in energy beside many of their compounds, so one that has been made can seem unstable, most of all where that element is among its competing phases.", "r²SCAN can give a metal moments that are too large, or that the real one lacks, and can choose the wrong order."], "values": {"band_gap_eV": 0.0}, "structure": {"cell": {"a": 7.9, "b": 3.474, "c": 7.476, "beta": 109.34}, "sites": [["Co", "4i", 0.3301, 0, 0.1078], ["Ni", "2a", 0, 0, 0], ["Ni", "4i", 0.0054, 0, 0.6696], ["Ni", "4i", 0.3393, 0, 0.7854], ["Cu", "4i", 0.3318, 0, 0.4446]], "relaxed_in": "r²SCAN", "starting_structure": "a calculated one from the Alexandria database"}, "ground_state": {"method": "r²SCAN", "program": "dft", "energy_above_hull_meV_per_atom": 51, "band_gap_eV": 0.0, "magnetic_order": "ferromagnetic"}, "notes_on_the_results": {"notes": ["Neither spin has a gap at the Fermi level in HSE06.", "HSE06's result is from a start with a U on the d or f orbitals (but none in the result), which ends 19 meV per atom below the usual start, with no atom moved."]}, "run_times": {"this_property": ["HSE06 single point with band energies, 2 runs (9 atoms, 144 k-points, bands at 14 k-points, spin-polarised): 79 to 87 s each on 16 vCPUs (AMD EPYC).", "HSE06 single point (9 atoms, 144 k-points, spin-polarised): 67 s on 16 vCPUs (AMD EPYC).", "Together these used 62 vCPU-minutes."]}}